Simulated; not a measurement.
{"formula": "Ti5Ta2Nb5", "space_group": "C2/m", "property": "magnetic ground state among collinear orders", "method": {"name": "r²SCAN", "program": "dft", "known_error": "On metals with no moment on V to Ni or in an f shell in our tests, it told rightly whether a magnet has a net moment or is an antiferromagnet in 4 of 7, gave moments to 7 of 18 that have no magnetic order, and made weak magnets' moments several times too large. Its competing phases and elements may have used any of our builds. Put on one zero, their energies agreed within 0.13 meV per atom in nine of ten, but about one magnetic run in fifty ended in another state."}, "notes": ["The moments are spins alone, and a site's is that within a sphere whose radius is about 0.4 of its atom's shortest bond.", "A label such as Ti1 counts that element's sites, in the structure's order.", "The values with spin–orbit coupling rest on a further run, with no atom moved and the spins started along c. All the others leave it out.", "r²SCAN can give a metal moments that are too large, or that the real one lacks, and can choose the wrong order."], "caution": "Some of these results are doubtful; see the notes after them.", "structure": {"cell": {"a": 9.864, "b": 4.61, "c": 9.977, "beta": 110.65}, "sites": [["Ti", "2a", 0, 0, 0], ["Ti", "4i", 0.0841, 0, 0.7561], ["Ti", "4i", 0.1637, 0, 0.5046], ["Ta", "4i", 0.3344, 0, 0.0089], ["Nb", "2d", 0, 0.5, 0.5], ["Nb", "4i", 0.2497, 0, 0.2556], ["Nb", "4i", 0.411, 0, 0.7528]], "relaxed_in": "r²SCAN", "starting_structure": "a calculated one from the Alexandria database"}, "values": {"magnetic_order": "antiferromagnetic", "kind_of_order_is_decided_in_this_method": false, "net_moment_μB_per_formula_unit": 0.0, "site_moments_μB": {"Ti1": [0.27, -0.27], "Ti2": [0.32, -0.32], "Ti3": [0.52, -0.52], "Ta": [0.12, -0.12], "Nb2": [0.19, -0.19], "Nb3": [0.06, -0.06]}, "with_spin_orbit": {"sizes_of_spin_moments_μB": {"Ti": {"from": 0.26, "to": 0.51}, "Nb": {"from": 0.0, "to": 0.19}}}, "without_it_on_the_same_k_points": {"sizes_of_spin_moments_μB": {"Ti": {"from": 0.27, "to": 0.51}, "Nb": {"from": 0.0, "to": 0.19}}}, "list_of_orders": [{"order": "parallel spins (0.5 μB on Ti and 0.1 μB on Nb)", "energy_meV_per_magnetic_atom": 0}, {"order": "spins opposed in none of the Ti3–Ti3 pairs at 2.89 Å and all at 3.24 Å (0.5 μB on only 3/5 of the Ti and no moment on Nb)", "energy_meV_per_magnetic_atom": 5.6}, {"order": "spins opposed in none of the Ti1–Ti2 pairs at 2.78 Å, none of the Ti2–Ti2 pairs at 4.67 Å and all at 4.72 Å (0.4 μB on only 3/5 of the Ti and no moment on Nb)", "energy_meV_per_magnetic_atom": 8.0}]}, "ground_state": {"method": "r²SCAN", "program": "dft", "energy_above_hull_meV_per_atom": 44}, "notes_on_the_results": {"notes": ["By their coarse meshes of k-points, the list's energies can be several meV off.", "The magnetic order is undecided, since the lowest states are too close to rank with confidence. One of them has a net moment of 2.9 μB per formula unit, and the values are for another. Spins are opposed in all of the Ti1–Ti2 pairs at 2.83 Å and in half of the Ti2–Ti3 pairs at 2.88 Å.", "This is the lowest state found from 28 collinear starts. The list's distances and energies, per Ti, are from rougher runs with fewer k-points, on the structure relaxed from parallel spins. The order that ends lowest has all of Nb2–Ti3 at 2.78 Å, all of Ti1–Ti2 at 2.78 Å, none of Ti3–Ti3 at 2.89 Å, all at 3.24 Å, none of Ti2–Ti2 at 4.67 Å and all at 4.72 Å opposed. With the two compared states relaxed and with the full k-points, this state lies 1.2 meV per Ti below parallel spins. The list leaves out further states, from +9.5 up."]}}